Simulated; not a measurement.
{"formula": "ZnNi3(P2O7)2", "space_group": "P2_1/c", "property": "orbital make-up of the electronic states", "method": {"name": "r²SCAN+U (U = 2.4 eV on Ni), with Löwdin's projections of the states", "program": "our DFT code", "known_error": "In our tests on eleven compounds of Cr to Ni, VASP's U, which acts on other orbitals than our DFT code's, gave the d states 1 to 9 points more of the valence edge, in one made the lowest empty state another band's, and moved the d states' centre up by up to 0.4 eV and the anion's p down by up to 0.6 in the five where those were compared, while another choice of orbitals often changes a share by 10 to 60% of itself."}, "notes": ["Our DFT code projects the states on free atoms' orbitals, made orthogonal by Löwdin's method, and our own script averages over energy, so counts and shares are approximate.", "A shell's centre is the mean energy of the middle 80% of its filled states, over all its element's atoms, and its marks are the means around their 10% and 90% points. Its count includes its share of the bonds, so a formally empty shell has one too.", "What a shell has below the lowest energy that is counted, as in the 2s bands of N, O and F, is left out, so its count can be short.", "In our tests against measurement (in arXiv:1505.05245 and arXiv:2007.11150), r²SCAN put the d states of Zn and Cd 1.6 to 3.2 eV too high.", "Energies are from the valence-band top, and states are counted down to −12 eV, or −17 for Zn 3d. A shell may have gaps between its marks, so its centre is a mean and needn't be a level. Weight in a distant band can pull a mark far out, and the centre too.", "The U lowers the filled states of the shell that it acts on and raises the empty ones, so these figures depend on its size.", "The shares of the highest filled and the lowest empty state are means over any states that are degenerate with them. Those within 0.3 eV can differ, since a flatter band nearby can outweigh that state.", "The rest of the states lies in shells that aren't named, such as most elements' outer s, or in no orbital, as between the atoms. Most metals' empty p shells aren't projected on, so their neighbours' counts and shares take in part of that weight.", "The remaining notes are on the crystal's structure and ground state.", "In our tests on oxides of divalent Mn or Ni, the gap in r²SCAN with a U was mostly too narrow, by up to 1.8 eV.", "r²SCAN+U can choose the wrong magnetic order, or give one to a crystal that really has none."], "structure": {"cell": {"a": 7.207, "b": 7.27, "c": 9.58, "beta": 113.9}, "sites": [["Zn", "2a", 0, 0, 0], ["Ni", "2b", 0.5, 0, 0], ["Ni", "4e", 0.32, 0.1281, 0.4789], ["P", "4e", 0.0869, 0.0962, 0.6961], ["P", "4e", 0.3629, 0.7031, 0.1844], ["O", "4e", 0.1229, 0.2422, 0.5955], ["O", "4e", 0.1271, 0.5553, 0.8264], ["O", "4e", 0.1584, 0.5956, 0.153], ["O", "4e", 0.2244, 0.1277, 0.8666], ["O", "4e", 0.2983, 0.6161, 0.5973], ["O", "4e", 0.4764, 0.5831, 0.1152], ["O", "4e", 0.4689, 0.7131, 0.3575]], "relaxed_in": "r²SCAN+U (U = 2.4 eV on Ni)", "starting_structure": "a calculated one from the Materials Project"}, "values": {"filled_shells": {"Zn 3d": {"electrons_per_atom": 10.0, "centre_eV": -4.77, "lower_mark_eV": -5.7, "upper_mark_eV": -3.5}, "Ni 3d": {"electrons_per_atom": 8.2, "centre_eV": -2.33, "lower_mark_eV": -5.1, "upper_mark_eV": -0.7}, "P 3p": {"electrons_per_atom": 1.1, "centre_eV": -5.66, "lower_mark_eV": -9.3, "upper_mark_eV": -2.2}, "O 2p": {"electrons_per_atom": 5.1, "centre_eV": -3.29, "lower_mark_eV": -7.1, "upper_mark_eV": -0.6}}, "shares_within_0.3_eV_of_the_valence_band_top_percent": {"O 2p": 75, "Ni 3d": 23, "the rest": 2}, "shares_within_0.3_eV_of_the_conduction_band_bottom_percent": {"Ni 3d": 85, "O 2p": 8, "P 3p": 2, "the rest": 5}, "shares_of_the_highest_filled_state_percent": {"O 2p": 74, "Ni 3d": 24, "the rest": 1}, "shares_of_the_lowest_empty_state_percent": {"Ni 3d": 85, "O 2p": 7, "P 3p": 1, "the rest": 8}}, "ground_state": {"method": "r²SCAN+U", "program": "our DFT code", "energy_above_hull_meV_per_atom": 44, "magnetic_order": "antiferromagnetic"}, "run_times": {"this_property": ["Our DFT code, r²SCAN+U single point with density of states (44 atoms, 48 k-points, 504-point k-mesh for the density of states, spin-polarised): 8.2 min on 16 vCPUs (AMD EPYC)."]}}